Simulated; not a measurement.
{"formula": "Er5Pt2Bi", "space_group": "I4/mcm", "property": "plasma frequency and Fermi velocity", "method": {"name": "r²SCAN", "program": "Our DFT code and BoltzTraP2 26.3.1", "known_error": "In our tests on 28 metals, its plasma frequencies missed the measured ones by 13% in the median and were mostly too high, most of all in the magnets Fe and FeSn, at 1.7 and 2.6 times the measured."}, "notes": ["BoltzTraP2 interpolated the bands from 905 irreducible k-points. The sums over the Fermi surface are at 300 K, without spin–orbit coupling. The plasma frequency is Drude's, unscreened. All electrons are taken to have one mean free path λ, which isn't calculated. Correlations that make electrons heavier are left out.", "The remaining notes are on the crystal's structure and ground state.", "Er is calculated as trivalent, with its 4f electrons held in the core, so their moment and levels are left out. Its PAW file is pslibrary's, regenerated with an added f projector that was set by agreement with VASP.", "The ground state's values with spin–orbit coupling are our DFT code's without it, plus the changes that VASP finds in r²SCAN, since our DFT code can't add it with our PAW files that hold 4f electrons in the core."], "values": {"plasma_frequency_eV": 1.89, "rms_fermi_velocity_1e5_m_per_s": 2.22, "resistivity_times_mean_free_path_1e-16_ohm_m2": 33.2, "lowest_plasma_frequency_eV": 1.81, "highest_plasma_frequency_eV": 2.04, "resistivity_times_mean_free_path_along_best_axis_1e-16_ohm_m2": 30.4, "resistivity_times_mean_free_path_along_worst_axis_1e-16_ohm_m2": 34.8}, "structure": {"cell": {"a": 7.715, "c": 13.523}, "sites": [["Er", "4c", 0, 0, 0], ["Er", "16l", 0.1549, 0.6549, 0.1361], ["Pt", "8h", 0.3601, 0.8601, 0], ["Bi", "4a", 0, 0, 0.25]], "relaxed_in": "r²SCAN", "starting_structure": "a calculated one from the Materials Project"}, "ground_state": {"method": "r²SCAN", "program": "our DFT code", "energy_above_hull_meV_per_atom": 14, "magnetic_order_without_4f_moments": "none"}, "notes_on_the_results": {"notes": ["The plasma frequency is 1.81 eV in the ab plane and 2.04 along c, with a root mean square of 1.89. On their own k-mesh, these sums have 0.70 states per eV and atom at the Fermi level.", "The resistivity times λ is 34.8 × 10⁻¹⁶ Ω m² in the ab plane and 30.4 along c, with a harmonic mean of 33.2."]}, "run_times": {"this_property": ["Our DFT code, r²SCAN single point with band energies, 9 runs (16 atoms, 5×5×5 k-mesh): from 17 s (bands at 27 k-points) to 76 s (bands at 905 k-points) on 16 vCPUs (AMD EPYC), summing to 5.7 min.", "BoltzTraP2, band interpolation and Boltzmann transport, 5 runs (16 atoms, 8 bands): from 3 s (27 irreducible k-points) to 11 s (905 irreducible k-points) on 4 vCPUs (AMD EPYC), summing to 27 s.", "Together these used 93 vCPU-minutes."]}}